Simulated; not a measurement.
{"formula": "TiVO4", "space_group": "C2/m", "property": "surface energy and band edges", "of": {"face": "(1 1 0)", "termination": "O, with O at 0.35 Å and V at 0.57 Å beneath it as cut"}, "method": {"name": "r²SCAN+U (U = 1.4 eV on Ti and 1 eV on V) on a slab, with HSE06 for the band edges that are marked so", "program": "dft", "known_error": "Magnets with a gap are untested, and on ten faces of other crystals ionisation energies were on average 0.8 eV too low in r²SCAN and 0.4 eV off in HSE06, and up to 1.7 and 1.1 too low. No slab in those tests had a U."}, "notes": ["The slab was started in the crystal's magnetic order, and no other was tried at the face.", "The moments are sizes, for each element's outermost atoms, however deep those lie. Each is within a sphere whose radius is about 0.4 of its atom's shortest bond, so a change in that bond at the face changes the value by that alone.", "The cut breaks 5.1 Ti–O (1.93 Å) and 5.1 V–O (1.96 Å) bonds per nm², for the two new faces together.", "The slab is bare and stoichiometric. A learned potential (PET-OMat) chose its cut and starting positions, from which r²SCAN+U relaxed it, with its middle held. A reconstruction may have been missed.", "The remaining notes are on the crystal's structure and ground state.", "r²SCAN+U can choose the wrong magnetic order, or give one to a crystal that really has none.", "A U can give moments to a compound with one d electron that really has none, as it does the metal SrVO₃, and VO₂, whose ions really pair."], "caution": "Some of these results are doubtful; see the notes after them.", "structure": {"cell": {"a": 12.203, "b": 3.741, "c": 6.45, "beta": 106.91}, "sites": [["Ti", "4i", 0.1006, 0, 0.197], ["V", "4i", 0.1982, 0, 0.7809], ["O", "4i", 0.0576, 0, 0.8724], ["O", "4i", 0.1337, 0, 0.5147], ["O", "4i", 0.2614, 0, 0.1454], ["O", "4i", 0.3593, 0, 0.7856]], "relaxed_in": "r²SCAN+U (U = 1.4 eV on Ti and 1 eV on V)", "starting_structure": "a calculated one from the Alexandria database", "slab": {"atoms": 60, "thickness_A": 17.8, "surface_cell": {"a": 6.38, "b": 6.45, "gamma": 106.1}}}, "values": {"surface_energy_J_per_m2": 0.87, "ionisation_energy_eV": 5.94, "electron_affinity_eV": 4.7, "ionisation_energy_hse06_eV": 7.02, "electron_affinity_hse06_eV": 4.32, "gap_at_face_eV": 1.24, "tensile_surface_stress_averaged_over_directions_N_per_m": 2.2, "outer_atoms_move_out_from_slab_middle_A": {"O": 0.02}, "moment_within_spheres_of_topmost_atoms_μB": {"V": 0.74}, "their_moment_within_spheres_in_the_crystal_μB": {"V": 0.72}}, "ground_state": {"method": "r²SCAN+U", "program": "dft", "energy_above_hull_meV_per_atom": 5, "magnetic_order": "ferromagnetic", "kind_of_order_is_decided_in_this_method": false}, "notes_on_the_results": {"notes": ["In HSE06 the crystal and the slab may have their open shells in different states, so its band edges are less sure.", "In the slab's middle, the orbitals that have a U started from the crystal's own filling. Near its faces they went on from a thinner slab's, which had started from that too. The free atoms were slightly shaken. Some or all of the outer V ions ended in another filling than the crystal's. The outer ions' other fillings weren't searched, and one may lie lower.", "The remaining notes are on the crystal's structure and ground state.", "The magnetic order is undecided, since the lowest states are too close to rank with confidence."]}, "run_times": {"this_property": ["The learned potential PET-OMat, first guess at the structure, which DFT may not use (12 atoms): 9 s on 4 vCPUs (Intel Xeon).", "The learned potential PET-OMat, screening and relaxations of candidate slabs, 3 runs (at most 96 atoms): from 53 s (1 face) to 5.2 min (14 faces) on 16 vCPUs (AMD EPYC), summing to 7.0 min.", "r²SCAN+U relaxation in a fixed cell, 13 runs (spin-polarised): from 19 s (12 atoms, 104 k-points, 6 steps) to 7.0 min (72 atoms, 6 k-points, cell with vacuum, 9 steps) on 16 vCPUs (AMD EPYC), summing to 27 min.", "r²SCAN+U single point, 2 runs (12 atoms, spin-polarised): 19 s (144 k-points) and 19 s (112 k-points) on 4 vCPUs (AMD EPYC).", "r²SCAN+U single point, 16 runs (spin-polarised): from 11 s (12 atoms, 104 k-points) to 4.0 min (108 atoms, 15 k-points, cell with vacuum) on 16 vCPUs (AMD EPYC), summing to 15 min.", "r²SCAN+U single point with band energies, 4 runs (spin-polarised, cell with vacuum): from 1.9 min (36 atoms, 40 k-points, bands at 35 k-points) to 7.7 min (108 atoms, 15 k-points, bands at 17 k-points) on 16 vCPUs (AMD EPYC), summing to 14 min.", "r²SCAN+U single point with band energies (12 atoms, 72 k-points, bands at 1 k-point, spin-polarised): 11 s on 4 vCPUs (AMD EPYC).", "HSE06 single point with band energies (12 atoms, 72 k-points, bands at 5 k-points, spin-polarised): 38 s on 16 vCPUs (AMD EPYC).", "HSE06 single point, 3 runs (spin-polarised, cell with vacuum): from 15 min (36 atoms, 4 k-points) to 24 min (24 atoms, 15 k-points) on 16 vCPUs (AMD EPYC), summing to 62 min.", "HSE06 single point (72 atoms, 6 k-points, spin-polarised, cell with vacuum): 1.8 h on 32 vCPUs (AMD EPYC).", "Together these used 91 vCPU-hours.", "These runs were for 4 cuts of its faces together."]}}